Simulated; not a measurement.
{"material": "amorphous SiO₂/largely crystalline HfO₂ with an oxide layer of 75% Nb and 25% Lu", "family": "dipole layers between amorphous silica and largely crystalline hafnia", "design": {"dopant": "Lu", "codopant": "Nb", "share": 75}, "added_cations_1e14_per_cm2": {"Lu": 1.81, "Nb": 5.44}, "method": "Learned potentials made this structure. NEP89 quenched the two films, and PET-MAD relaxed them, and then, with every mass set to 25 u, melted the middle of the stack at 5000 K, held it at 3200 K for 4.5 ps, cooled it to 1400 K in 9 ps and then to 100 K, and relaxed it. r²SCAN at 500 eV (PAW, Γ point, dipole correction) then relaxed it for up to 12 steps, towards 0.12 eV/Å. Atoms tagged 0 stayed where the potentials put them, and those tagged 2 moved as one body. The undoped stacks' and crystalline oxides' values were calculated beforehand in the DFT code, with the same PAW files. A threshold shift is the vacuum step of a blank, which is the same stack with a layer of HfO₂, less this stack's.", "check_against_measurements": "This method missed its check: for six elements, differences between mean shifts were 0.32 V off, where 0.25 was allowed and predicting no change gives 0.44. That supports a large change's direction, and not its size. The other quantities are unchecked. No measured shift was compared for Lu. No measured shift was compared for Nb.", "limits": "There is no silicon channel, gate metal or fixed charge, and the layer was put at the interface by hand. The potentials have no explicit long-range electrostatics. PET-MAD's energies favour large dipoles more than r²SCAN's do, so it probably exaggerates differences between layers. The slab's free faces can set its gap. The melt's height is fixed by an assumed volume for each oxide, which the added thickness mostly repeats.", "note": "This is one small glass. Its step scatters from glass to glass by 0.6 to 1.2 V, depending on the layer, so only the mean of many is a prediction. A state's shares are as the DFT code divides it among the atoms, and another division would give other shares.", "zero_of_the_shifts": "The blank only adds HfO₂ to HfO₂, which should shift nothing, yet its vacuum step lies 0.26 ± 0.05 V from that of the stack with no layer, for an unknown cause. So the zero of these shifts is unsure by about that much, and those from the blank were mostly more negative than the measured ones. This layer's mean shift is negative from the blank and positive from the stack with no layer, so the calculation doesn't show which way it moves a threshold.", "threshold_shift_of_all_cells_V": {"mean": -0.07, "standard_error": 0.066, "cells": 128, "mean_from_the_stack_with_no_layer": 0.194}, "r2SCAN": {"vacuum_step_hafnia_less_silica_eV": -1.399, "slab_gap_eV": 3.549, "highest_filled_state_shares": {"O": 0.76, "Si": 0.03, "Hf": 0.0, "Nb": 0.01, "Lu": 0.2}, "lowest_empty_state_shares": {"O": 0.33, "Si": 0.0, "Hf": 0.04, "Nb": 0.62, "Lu": 0.0}, "threshold_shift_V": -0.224, "largest_force_left_eV_per_angstrom": 0.105, "dopants": {"Lu": {"effective_coordination_number": 5.69, "oxygen_bond_angstrom": 2.199, "share_of_its_oxygens_on_Si": 0.5, "share_of_its_oxygens_on_Hf": 0.2}, "Nb": {"effective_coordination_number": 4.18, "oxygen_bond_angstrom": 1.874, "share_of_its_oxygens_on_Si": 0.25, "share_of_its_oxygens_on_Hf": 0.42}}, "Si_O_Si_bridges": 41, "oxygens_on_one_Si": 14, "O_O_bonds": 0}, "structure_from_the_learned_potentials": {"cell_angstrom": [10.5, 10.5, 29.0], "elements": "O Si O Si O O O Si Si Si Si O O O O O O O Si O O O O O O O O Si Si O O O Si Si Si Si O O O O O Si O Si Si O O Si O O O Si Si Si O O Si O O O O O O O O O O Si Si O O Si O O O O Hf O Hf O Hf O O O O O O O Hf O O O O Hf O Hf Hf Hf Hf Hf O O O O O O O O Hf Hf O O O O O O O O Hf Hf O O Hf O Hf O O Hf O Hf O Hf O O Hf O Hf O Hf Hf O Hf O O O O Nb Lu Nb O Nb O O O O Nb O O O O O O Lu O Nb Nb O O O O", "tags": "11100011011101111000110011011101001011001111000111100000000100000100000112211211111112122112122122112222121111211122211212222222211211212212112211111111111111111111111111", "positions_angstrom": [[6.193, 2.953, 9.234], [4.616, 3.285, 12.584], [9.76, 5.213, 14.854], [8.991, 2.382, 6.186], [5.299, 9.043, 7.085], [9.316, 6.219, 5.1], [2.326, 1.614, 10.507], [6.545, 10.003, 19.156], [4.609, 7.704, 7.668], [1.974, 3.152, 10.902], [5.83, 4.394, 9.945], [10.186, 8.664, 9.774], [9.418, 9.768, 7.447], [2.663, 1.192, 18.297], [7.043, 5.412, 9.581], [2.181, 9.598, 9.801], [4.439, 5.036, 9.361], [3.86, 3.095, 7.973], [1.38, 1.75, 6.545], [6.755, 5.609, 5.092], [0.438, 3.528, 11.328], [4.359, 7.813, 9.231], [10.026, 8.776, 5.099], [5.055, 3.831, 5.833], [4.459, 7.184, 17.957], [7.959, 1.367, 10.172], [8.08, 2.36, 7.54], [3.577, 8.785, 10.267], [10.188, 5.018, 11.181], [9.73, 0.173, 11.476], [10.437, 7.407, 7.297], [2.135, 7.105, 14.414], [5.292, 5.45, 5.766], [2.692, 6.386, 6.117], [2.495, 0.623, 9.226], [8.342, 5.941, 8.726], [6.175, 8.335, 13.231], [9.624, 5.488, 9.704], [0.071, 2.704, 6.458], [8.96, 0.892, 5.481], [0.814, 6.07, 11.783], [9.898, 9.078, 11.306], [8.37, 2.254, 12.613], [8.34, 0.97, 11.682], [9.948, 10.167, 5.949], [8.339, 5.241, 7.285], [8.464, 3.611, 5.267], [7.215, 1.764, 8.798], [7.407, 10.424, 12.59], [0.588, 8.769, 12.356], [5.566, 4.164, 11.55], [4.161, 2.634, 6.451], [5.199, 0.071, 7.6], [8.218, 5.172, 5.666], [0.951, 0.298, 5.946], [2.693, 2.35, 5.779], [10.4, 7.28, 5.667], [2.547, 5.174, 7.21], [3.906, 0.121, 8.578], [8.622, 8.263, 11.908], [8.208, 7.57, 8.566], [5.4, 6.366, 7.133], [3.919, 6.022, 5.082], [6.625, 0.3, 8.307], [1.715, 1.569, 8.108], [2.025, 4.138, 9.603], [4.995, 1.237, 6.474], [9.597, 8.398, 8.297], [3.162, 4.442, 8.538], [3.12, 7.67, 7.011], [1.366, 6.71, 5.265], [7.669, 8.802, 13.127], [5.412, 2.802, 20.148], [1.811, 9.902, 23.913], [1.812, 6.404, 23.918], [2.912, 2.838, 20.293], [6.522, 2.697, 18.378], [1.809, 2.902, 23.914], [6.416, 6.692, 18.244], [6.892, 8.827, 18.096], [3.972, 1.061, 19.85], [8.015, 6.587, 19.555], [0.11, 3.096, 20.158], [2.813, 6.05, 20.004], [3.405, 3.928, 18.106], [4.216, 4.655, 21.904], [3.685, 8.606, 15.915], [9.466, 4.66, 21.903], [2.962, 8.153, 23.489], [5.396, 9.638, 20.266], [6.067, 4.73, 18.387], [9.469, 8.152, 21.904], [5.655, 0.781, 18.578], [2.958, 1.153, 23.486], [6.737, 1.155, 22.1], [3.524, 3.522, 16.058], [0.376, 9.902, 22.384], [5.627, 6.404, 22.388], [3.635, 7.797, 19.778], [9.275, 8.267, 19.758], [9.462, 1.159, 21.901], [1.491, 4.655, 22.099], [9.502, 9.906, 23.852], [9.5, 2.907, 23.854], [10.431, 6.554, 20.213], [9.504, 6.404, 23.86], [5.38, 6.502, 20.212], [9.603, 0.392, 15.765], [1.356, 9.96, 18.47], [9.201, 4.893, 19.853], [6.741, 4.656, 22.098], [7.753, 3.442, 14.96], [8.07, 3.172, 19.808], [4.592, 9.836, 10.848], [4.212, 1.154, 21.904], [7.063, 6.404, 23.917], [4.253, 9.905, 23.862], [2.85, 9.813, 19.933], [0.712, 1.636, 15.99], [8.208, 1.155, 23.486], [0.107, 9.921, 20.177], [4.253, 6.402, 23.857], [8.212, 8.153, 23.488], [1.496, 8.154, 22.098], [2.958, 4.652, 23.488], [7.06, 2.906, 23.915], [6.743, 8.153, 22.1], [5.623, 2.905, 22.388], [7.062, 9.903, 23.914], [9.217, 1.414, 19.622], [7.978, 10.143, 19.968], [5.624, 9.903, 22.389], [5.292, 1.809, 12.682], [0.743, 6.844, 16.582], [0.373, 2.905, 22.385], [1.538, 10.213, 16.37], [8.21, 4.655, 23.487], [1.487, 1.154, 22.097], [1.648, 2.928, 18.751], [0.375, 6.405, 22.388], [8.052, 1.445, 18.024], [4.244, 4.655, 19.776], [4.218, 8.16, 21.907], [4.25, 2.904, 23.856], [7.967, 6.738, 16.778], [5.318, 2.719, 16.64], [1.809, 7.43, 12.668], [6.193, 1.996, 14.813], [3.11, 10.258, 15.097], [2.92, 9.616, 13.413], [2.715, 7.152, 16.512], [9.727, 4.671, 17.909], [7.023, 0.16, 15.879], [9.732, 8.978, 17.918], [2.615, 1.728, 15.197], [9.647, 5.919, 16.509], [1.45, 3.368, 16.734], [0.019, 2.593, 14.369], [0.221, 1.376, 18.175], [9.012, 4.887, 12.275], [8.479, 8.69, 14.562], [2.16, 8.107, 18.227], [5.088, 10.102, 12.751], [4.812, 0.328, 14.858], [8.416, 9.64, 16.25], [9.106, 3.62, 13.763], [3.172, 7.677, 11.429], [4.607, 3.657, 14.196], [3.072, 3.485, 12.046], [3.44, 5.536, 16.052]]}, "structure_after_r2SCAN": {"cell_angstrom": [10.5, 10.5, 29.0], "elements": "O Si O Si O O O Si Si Si Si O O O O O O O Si O O O O O O O O Si Si O O O Si Si Si Si O O O O O Si O Si Si O O Si O O O Si Si Si O O Si O O O O O O O O O O Si Si O O Si O O O O Hf O Hf O Hf O O O O O O O Hf O O O O Hf O Hf Hf Hf Hf Hf O O O O O O O O Hf Hf O O O O O O O O Hf Hf O O Hf O Hf O O Hf O Hf O Hf O O Hf O Hf O Hf Hf O Hf O O O O Nb Lu Nb O Nb O O O O Nb O O O O O O Lu O Nb Nb O O O O", "tags": "11100011011101111000110011011101001011001111000111100000000100000100000112211211111112122112122122112222121111211122211212222222211211212212112211111111111111111111111111", "positions_angstrom": [[6.168, 2.972, 9.187], [4.614, 3.398, 12.483], [9.881, 5.476, 14.673], [8.991, 2.382, 6.186], [5.299, 9.043, 7.085], [9.316, 6.219, 5.1], [2.322, 1.631, 10.503], [6.671, 10.355, 18.974], [4.609, 7.704, 7.668], [1.946, 3.166, 10.878], [5.828, 4.425, 9.881], [10.184, 8.736, 9.759], [9.418, 9.768, 7.447], [2.782, 1.595, 18.104], [7.048, 5.428, 9.563], [2.207, 9.614, 9.822], [4.433, 5.069, 9.319], [3.86, 3.095, 7.973], [1.38, 1.75, 6.545], [6.755, 5.609, 5.092], [0.398, 3.532, 11.279], [4.348, 7.803, 9.229], [10.026, 8.776, 5.099], [5.055, 3.831, 5.833], [4.585, 7.52, 17.762], [7.972, 1.482, 10.18], [8.08, 2.36, 7.54], [3.62, 8.815, 10.263], [10.19, 5.034, 11.1], [9.752, 0.289, 11.482], [10.437, 7.407, 7.297], [2.14, 7.279, 14.32], [5.292, 5.45, 5.766], [2.692, 6.386, 6.117], [2.5, 0.635, 9.227], [8.342, 5.941, 8.726], [6.228, 8.456, 13.264], [9.657, 5.487, 9.623], [0.071, 2.704, 6.458], [8.96, 0.892, 5.481], [0.826, 6.068, 11.68], [9.912, 9.189, 11.286], [8.332, 2.352, 12.694], [8.362, 1.102, 11.694], [9.948, 10.167, 5.949], [8.339, 5.241, 7.285], [8.464, 3.611, 5.267], [7.205, 1.78, 8.79], [7.421, 10.535, 12.547], [0.634, 8.846, 12.288], [5.566, 4.269, 11.477], [4.161, 2.634, 6.451], [5.199, 0.071, 7.6], [8.218, 5.172, 5.666], [0.951, 0.298, 5.946], [2.693, 2.35, 5.779], [10.4, 7.28, 5.667], [2.547, 5.174, 7.21], [3.906, 0.121, 8.578], [8.642, 8.377, 11.893], [8.208, 7.57, 8.566], [5.4, 6.366, 7.133], [3.919, 6.022, 5.082], [6.625, 0.3, 8.307], [1.715, 1.569, 8.108], [2.009, 4.143, 9.58], [4.995, 1.237, 6.474], [9.597, 8.398, 8.297], [3.162, 4.442, 8.538], [3.12, 7.67, 7.011], [1.366, 6.71, 5.265], [7.712, 8.938, 13.116], [5.518, 3.192, 19.944], [1.932, 10.278, 23.718], [1.933, 6.781, 23.722], [3.013, 3.224, 20.11], [6.653, 3.046, 18.184], [1.93, 3.278, 23.719], [6.548, 7.033, 18.049], [7.044, 9.196, 17.892], [4.073, 1.469, 19.658], [8.12, 6.945, 19.392], [0.218, 3.456, 19.994], [2.956, 6.463, 19.852], [3.49, 4.337, 17.938], [4.337, 5.031, 21.709], [3.708, 8.857, 15.68], [9.586, 5.036, 21.708], [3.082, 8.529, 23.294], [5.517, 9.936, 20.053], [6.202, 5.085, 18.184], [9.59, 8.528, 21.709], [5.784, 1.148, 18.436], [3.079, 1.529, 23.291], [6.857, 1.531, 21.905], [3.648, 3.834, 15.905], [0.496, 10.279, 22.189], [5.747, 6.78, 22.193], [3.778, 8.205, 19.597], [9.396, 8.604, 19.581], [9.583, 1.535, 21.706], [1.612, 5.031, 21.904], [9.623, 10.283, 23.657], [9.621, 3.283, 23.659], [10.541, 6.904, 20.022], [9.624, 6.78, 23.664], [5.519, 6.877, 20.012], [9.737, 0.704, 15.608], [1.483, 10.32, 18.315], [9.281, 5.242, 19.68], [6.861, 5.032, 21.903], [7.853, 3.703, 14.985], [8.177, 3.518, 19.639], [4.69, 9.837, 10.792], [4.333, 1.53, 21.709], [7.184, 6.78, 23.722], [4.374, 10.281, 23.666], [2.97, 10.22, 19.772], [0.824, 1.969, 15.854], [8.328, 1.531, 23.29], [0.219, 10.283, 20.007], [4.374, 6.778, 23.662], [8.333, 8.53, 23.293], [1.616, 8.53, 21.903], [3.079, 5.028, 23.293], [7.18, 3.282, 23.72], [6.864, 8.529, 21.905], [5.743, 3.282, 22.192], [7.182, 10.279, 23.719], [9.343, 1.762, 19.455], [8.084, 10.495, 19.81], [5.744, 10.279, 22.194], [5.295, 1.932, 12.563], [0.876, 7.085, 16.527], [0.494, 3.281, 22.19], [1.64, 10.548, 16.242], [8.331, 5.031, 23.292], [1.608, 1.53, 21.902], [1.746, 3.321, 18.572], [0.496, 6.781, 22.193], [8.182, 1.771, 17.86], [4.362, 5.053, 19.585], [4.339, 8.536, 21.712], [4.37, 3.28, 23.661], [8.125, 7.01, 16.645], [5.423, 3.017, 16.483], [1.783, 7.441, 12.576], [6.302, 2.229, 14.639], [3.17, 10.589, 14.946], [2.952, 9.984, 13.267], [2.861, 7.418, 16.385], [9.85, 4.946, 17.76], [7.163, 0.505, 15.73], [9.868, 9.34, 17.763], [2.709, 2.049, 15.04], [9.788, 6.179, 16.346], [1.558, 3.725, 16.549], [0.126, 2.876, 14.215], [0.342, 1.739, 18.017], [8.974, 4.98, 12.155], [8.582, 8.932, 14.51], [2.312, 8.49, 18.07], [5.148, 10.222, 12.692], [4.911, 0.561, 14.791], [8.543, 9.979, 16.138], [9.144, 3.836, 13.718], [3.227, 7.749, 11.465], [4.681, 3.859, 14.052], [3.052, 3.556, 11.994], [3.648, 5.844, 15.848]]}, "run_times": ["melt and quench of 2 cells with the learned potential PET-MAD, 64 runs (170 atoms): 2,197 to 5,024 s each on 4 vCPUs (AMD EPYC, Intel Xeon).", "r²SCAN relaxation, 128 runs (170 atoms): 110 to 1,292 s each on 16 vCPUs (AMD EPYC, Intel Xeon).", "HSE06 single point, 4 runs (170 atoms): 473 to 808 s each on 16 vCPUs (AMD EPYC, Intel Xeon)."]}